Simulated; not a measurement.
{"step": "(CH3)2NNH2* → CH3N(CH2)NH2* + H*", "covered_by": "chd*, 3 in the cell, or 1.9 a nm²", "abbreviations": {"chd": "1,3-cyclohexadiene, C6H8"}, "face": "Ru(0001)", "about": "Part of a network of reactions for the thermal atomic layer deposition of Ru on itself. The slab was cut from the crystal at rev-vdW-DF2's lattice (a = 2.711, c = 4.276 Å), and is 6.4 Å thick, with its lowest 50% of atoms held. In rev-vdW-DF2's tests of this slab with Cl, CO and an adatom, a finer k-mesh than the energies' moved an energy of adsorption by up to 0.01 eV (0.5%), a wider cell (where the site was the same) by 0.01 eV (0.6%), and more held layers by 0.07 eV (3.3%), where the percentages are of those energies' mean size.", "method": "Plane-wave PAW DFT in our DFT code. rev-vdW-DF2 made the structures and vibrations, from starts that learned potentials proposed, and r²SCAN+rVV10, optB88-vdW and RPBE are single points on those structures. optB88-vdW is close kin to rev-vdW-DF2, so their agreement shows little. RPBE has no dispersion, so it binds large fragments too weakly, to the slab and to each other. A star marks what is adsorbed. Energies are electronic, with no zero-point energy unless they say so. PET-MAD ran with D3 dispersion. The slab is Ru100, with its lowest 50 atoms held, in a cell of 1.59 nm² by 25 Å, with a dipole correction. Its k-mesh is 2×2 shifted for structures and 3×3 shifted for energies, which are extrapolated from a Gaussian smearing of 0.2 eV. Each energy had a search for lower electronic states. rev-vdW-DF2's also tested for a magnet, and the other methods have spin only where it found one. In a bond or a structure the slab's atoms are marked (s) and the layer's (l), and z is from the slab's highest atom under the layer alone. Atoms count as bonded within 1.22 times the sum of their covalent radii plus 0.1 Å, and hollows of different stacking aren't told apart. Wavenumbers are with the slab held still, so by the reduced mass the stretch of a bond to one of its atoms is too low, by up to about half where that atom is much the lighter. The layer is held still too, so the stretch of a heavy atom's bond to one of its light atoms can be several times too low. The layer's copies are spectators, and whatever the equation names is added to them. Every structure has that same count, which stay whole on the slab but are arranged anew, and its energy is taken against the layer alone, as its own search arranged it, which needn't be the lowest way. What is added can squeeze the spectators into the rest of a small cell, which can cost more than on a wide face at this coverage. Only a metal atom that is added, bare or in a complex, may bond to spectators, and not if one of its ligands is their like. Any other bond to one counts as another species, and so as another step. Whether such a layer would form, or last at a process's temperature, isn't tested here. Each reactant and product is at its lowest found, in a cell of its own with the whole layer.", "the_layer_alone_in_rev-vdW-DF2": {"copies_by_their_bonds": {"C to 1 Ru (×3); C to 2 Ru; H to 1 Ru": 3}}, "search": "The learned potential PET-MAD began 18 scans and 40 guesses with the bonds half made, tried tops in 64 further arrangements of the spectators, and refined the lowest. DFT tried 3 of its lowest paths, and a lower one may exist. Moves between sites, of the spectators too, are taken to be faster than the step.", "known_errors": ["Against 15 barriers of small molecules on Ru, Rh, Ir and NiAl, derived from measurements (three are those of functionals that match molecular beams, one of them RPBE), the mean absolute error was 0.41 eV (46% of the mean size) in rev-vdW-DF2, 0.50 (55%) in r²SCAN+rVV10, 0.35 (39%) in optB88-vdW and 0.16 (18%) in RPBE. On average rev-vdW-DF2 put the 7 from the gas 0.56 eV (77%) too low, the 5 splittings on the surface 0.29 eV (31%) too low and the 3 recombinations 0.28 eV (22%) too high. In rev-vdW-DF2, 29 differences between them of over 0.2 eV (0.87 on average) were 58% off, and 86% had the right sign. So rev-vdW-DF2 missed our pass mark (0.2 eV and 25%, with differences under 50% off and 85% right in sign). RPBE met it. Trends between faces are barely tested. No measured case had a halogen, a precursor or a large ligand, or was on Mo or a silicide.", "That check is of clean faces. Among spectators only two values were checked, water's binding among O on Ru and CO's barrier to burning among O on Rh (with 0.44 of a layer, against the measured 0.5), and the mean absolute error was 0.18 eV (20% of the mean size) in rev-vdW-DF2, 0.33 (37%) in r²SCAN+rVV10, 0.18 (21%) in optB88-vdW and 0.27 (30%) in RPBE. These are too few for a pass.", "A lower arrangement may exist. A fragment that is no step's reactant has seldom had such a start.", "Of 161 random states and tops on covered faces, a search twice as long from another seed found one lower by over 0.1 eV for 29 (18%), by 1.12 eV at most, and only a higher one for 25. It found one for 1 of the 2 that had none.", "In 14 random cases with no spin in the narrower cells, VASP's r²SCAN+rVV10 gave the saddles' heights over their two ends within 0.008 eV of this program's on average (1.0% of their mean size), and 0.04 eV at worst."], "outcome": "The top is a saddle that was converged on DFT's forces, with a negative curvature along its mode. DFT relaxations from its two sides gave the structures before and after it. Those could stop at 0.05 eV/Å, so either may be a shelf and no true minimum.", "top_above_the_reactants_eV": {"covered": {"rev-vdW-DF2": 0.54, "r²SCAN+rVV10": 0.56, "optB88-vdW": 0.64, "RPBE": 0.76, "range": "0.22 eV, 35% of their mean size (0.10 eV without RPBE)"}, "clean": {"rev-vdW-DF2": 0.55, "r²SCAN+rVV10": 0.54, "optB88-vdW": 0.66, "RPBE": 0.7}}, "top_above_the_free_molecule_eV": {"covered": {"rev-vdW-DF2": -0.75, "r²SCAN+rVV10": -0.81, "optB88-vdW": -0.75, "RPBE": 0.93, "range": "1.74 eV, 215% of their mean size (0.06 eV without RPBE)", "signs": "differ, but only by RPBE's"}, "clean": {"rev-vdW-DF2": -1.26, "r²SCAN+rVV10": -1.52, "optB88-vdW": -1.15, "RPBE": 0.21}}, "rise_of_the_top_from_the_clean_face_eV": {"rev-vdW-DF2": 0.51, "r²SCAN+rVV10": 0.72, "optB88-vdW": 0.4, "RPBE": 0.72, "range": "0.32 eV, 54% of their mean size (0.32 eV without RPBE)", "signs": "agree"}, "rates": {"about": "By transition-state theory, at kT/h over the highest in free energy of the top and the two sides, with no tunnelling, diffusion or count of equivalent paths. Where two fragments meet, a constant is per site, and is to be multiplied by both coverages. The adsorbate's atoms vibrate harmonically on a rigid slab, with imaginary modes and those under 50 cm⁻¹ raised to that, which understates the entropy of what is loosely bound. They leave out the layer's own vibrations and the entropy of its arrangements. The products apart have no energy here, so no rise to them is counted.", "°C": [200, 300, 400], "forward": {"rev-vdW-DF2_zero_point_change_to_the_top_eV": -0.15, "rev-vdW-DF2_prefactor_over_the_top_at_300_°C_per_s": "2.1e+12", "log10_rate_constant_per_s": {"rev-vdW-DF2": [8.1, 8.9, 9.5], "r²SCAN+rVV10": [7.8, 8.7, 9.2], "optB88-vdW": [7.1, 8.0, 8.7], "RPBE": [5.7, 6.9, 7.7], "range": [2.4, 2.0, 1.8], "range_without_RPBE": [1.0, 0.9, 0.8]}}, "from_the_gas": {"about": "Of an ideal gas that is trapped at every collision, and then either leaves or takes this step, on 15 sites a nm². It assumes a free way to where the path begins, which may be a ready hole in the layer, so the real chance may be orders of magnitude lower.", "collisions_per_site_and_s_at_10_Pa": [10000.0, 9500.0, 8700.0], "log10_chance_per_collision_if_the_way_in_is_free": {"rev-vdW-DF2": [0.0, 0.0, -0.1], "r²SCAN+rVV10": [0.0, 0.0, 0.0], "optB88-vdW": [0.0, 0.0, -0.1], "RPBE": [-14.7, -13.0, -11.8], "range": [14.7, 13.0, 11.8], "range_without_RPBE": [0.0, 0.0, 0.1]}}}, "in_rev-vdW-DF2": {"apart": {"(CH3)2NNH2*": "N to 1 Ru (×2)", "H*": "H to 3 Ru"}, "along_the_path": {"before": {"eV_against_the_top_on_the_structures_mesh": -0.59, "parting_C1–H3_Å": 1.1, "bonded": "N to 1 Ru (×2)"}, "top": {"eV_against_the_top_on_the_structures_mesh": 0.0, "parting_C1–H3_Å": 1.4, "bonded": "C to 1 Ru; H to 1 Ru; N to 1 Ru (×2)"}, "after": {"eV_against_the_top_on_the_structures_mesh": -0.76, "parting_C1–H3_Å": 2.31, "bonded": "C to 1 Ru; H to 3 Ru; N to 1 Ru (×2)"}}, "at_the_top": {"bonds_to_the_slab_Å": {"C1–Ru(s)": [2.35], "H3–Ru(s)": [1.72], "N5–Ru(s)": [2.31], "N10–Ru(s)": [2.19]}, "own_bonds_Å": {"C1–H3": 1.4, "C1–N5": 1.48, "N5–C6": 1.48, "N5–N10": 1.46}, "bader_charge_e": -0.02, "bader_charges_e": {"C1": 0.14, "N5": -0.64, "C6": 0.29, "N10": -0.67}, "work_function_eV": {"the_layer_alone": 3.68, "with_it": 3.45}, "wavenumbers_cm-1": "838i 109 124 148 209 270 297 354 418 472 489 586 594 736 793 928 1020 1042 1104 1124 1160 1222 1269 1376 1402 1416 1434 1526 1722 2891 2922 2973 2996 3033 3164 3262", "to_the_nearest_spectators_Å": ["H11–H(l) 2.16", "H12–H(l) 2.45", "C1–H(l) 2.54"], "structure_Å": "C1 0.00 0.00 2.15; H2 -0.72 0.73 2.55; H3 -0.33 -0.98 1.21; H4 0.04 -0.84 2.87; N5 1.36 0.57 2.06; C6 2.24 0.20 3.18; H7 2.36 -0.89 3.17; H8 1.80 0.52 4.15; H9 3.22 0.66 3.02; N10 1.20 2.02 1.97; H11 0.58 2.35 2.73; H12 2.13 2.43 2.08; Ru(s) -0.64 0.09 -0.10; Ru(s) 2.06 0.11 -0.09; Ru(s) 0.73 2.46 -0.13; H(l) -1.23 3.42 2.23; H(l) 3.80 4.20 2.41; H(l) -2.46 -0.58 2.41"}}, "notes": ["Some of the clean face's values are from a cell of another width.", "In RPBE the reactant lies above the free molecule at this structure, so barriers and rates from that state mean little there."], "doubts": ["The barrier to getting through the layer from the gas has no estimate here, and may be what limits this step."], "run_times": ["a search for a fragment's layers with the learned potential PET-MAD (226 atoms): 4,389 s on 16 vCPUs (AMD EPYC).", "anneals by molecular dynamics, and relaxations with a learned potential, and not DFT (142 atoms): 111 s on one shared H100.", "relaxations with a learned potential, and not DFT (142 atoms): 1 s on one shared H100.", "rev-vdW-DF2 relaxation of a slab in our DFT code, 4 runs (142 atoms): 220 to 379 s each on 16 vCPUs (AMD EPYC).", "rev-vdW-DF2 single point on a slab in our DFT code, with a search for lower electronic states, 3 runs (142 to 154 atoms): 130 to 1,079 s each on 16 vCPUs (AMD EPYC, Intel Xeon).", "a search for a fragment's poses with the learned potential PET-MAD (112 atoms): 613 s on 16 vCPUs (AMD EPYC).", "a search for a step's saddles with the learned potential PET-MAD, 2 runs (112 to 154 atoms): 1,341 to 2,775 s each on 16 vCPUs (Intel Xeon).", "a search for a fragment's poses among spectators with the learned potential PET-MAD (154 atoms): 933 s on 16 vCPUs (Intel Xeon).", "rev-vdW-DF2 search for a saddle and its ends in our DFT code, with the learned potential PET-MAD choosing the steps (154 atoms): 1,695 s on 16 vCPUs (AMD EPYC).", "r²SCAN+rVV10 single point on a slab in our DFT code, with a search for lower electronic states, 2 runs (142 to 154 atoms): 298 to 542 s each on 16 vCPUs (AMD EPYC, Intel Xeon).", "optB88-vdW single point on a slab in our DFT code, with a search for lower electronic states, 2 runs (142 to 154 atoms): 106 to 260 s each on 16 vCPUs (AMD EPYC, Intel Xeon).", "RPBE single point on a slab in our DFT code, with a search for lower electronic states, 2 runs (142 to 154 atoms): 69 to 113 s each on 16 vCPUs (AMD EPYC, Intel Xeon).", "rev-vdW-DF2 force constants of an adsorbate by finite differences in our DFT code, 2 runs (154 atoms): 1,211 to 1,579 s each on 16 vCPUs (AMD EPYC)."]}